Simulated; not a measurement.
{"formula": "Na2CaMgBi2", "space_group": "Pmc2_1", "property": "orbital make-up of the electronic states", "method": {"name": "r²SCAN+rVV10, with Löwdin's projections of the states", "program": "our DFT code", "known_error": "In our tests on 61 crystals, our DFT code and VASP agreed within 0.05 eV on a centre and 1 point on a share nine times in ten, but another choice of orbitals often changes a share by 10 to 60% of itself, and typically moves a centre by 0.1 eV, or by 0.3 for an early metal's d and 0.7 for a metal's p."}, "notes": ["Our DFT code projects the states on free atoms' orbitals, made orthogonal by Löwdin's method, and our own script averages over energy, so counts and shares are approximate.", "A shell's centre is the mean energy of the middle 80% of its filled states, over all its element's atoms, and its marks are the means around their 10% and 90% points. Its count includes its share of the bonds, so a formally empty shell has one too.", "Energies are from the valence-band top, and states are counted down to −17 eV. A shell may have gaps between its marks, so its centre is a mean and needn't be a level. Weight in a distant band can pull a mark far out, and the centre too.", "The shares of the highest filled and the lowest empty state are means over any states that are degenerate with them. Those within 0.3 eV can differ, since a flatter band nearby can outweigh that state.", "The empty d shell of Ca is projected on for the shares, and not for the counts.", "The d shell of Ca is wide enough to take in part of the neighbours' states, so its weight in the filled states can be too high.", "These states are calculated without spin–orbit coupling, which would split Bi 6p, and could mix or swap the make-up of the band edges.", "The remaining notes are on the crystal's structure and ground state.", "The ground state's two gaps alone don't show whether spin–orbit coupling has inverted the bands.", "Without spin–orbit coupling, the gap in r²SCAN+rVV10 of a compound of Pb, Bi or Po can be far wider than the real one, as it is in PbTe and Bi₂Te₃.", "With spin–orbit coupling a gap in r²SCAN+rVV10 is usually too narrow, unless the bands are inverted, so it needn't be nearer the real one than the gap without."], "caution": "Some of these results are doubtful; see the notes after them.", "values": {"filled_shells": {"Bi 6s": {"electrons_per_atom": 1.8, "centre_eV": -10.32, "lower_mark_eV": -10.6, "upper_mark_eV": -9.1}, "Bi 6p": {"electrons_per_atom": 4.8, "centre_eV": -1.71, "lower_mark_eV": -3.3, "upper_mark_eV": -0.7}}, "shares_within_0.3_eV_of_the_valence_band_top_percent": {"Bi 6p": 90, "Ca 3d": 7, "the rest": 3}, "shares_within_0.3_eV_of_the_conduction_band_bottom_percent": {"Bi 6s": 26, "Bi 6p": 10, "Ca 3d": 7, "the rest": 57}, "shares_of_the_highest_filled_state_percent": {"Bi 6p": 92, "Ca 3d": 6, "the rest": 2}, "shares_of_the_lowest_empty_state_percent": {"Bi 6s": 32, "Ca 3d": 3, "Bi 6p": 2, "the rest": 63}}, "structure": {"cell": {"a": 4.781, "b": 9.22, "c": 7.907}, "sites": [["Na", "2a", 0, 0.1682, 0], ["Na", "2b", 0.5, 0.0806, 0.3183], ["Ca", "2a", 0, 0.4437, 0.3647], ["Mg", "2b", 0.5, 0.3126, 0.7042], ["Bi", "2a", 0, 0.159, 0.6007], ["Bi", "2b", 0.5, 0.381, 0.0794]], "relaxed_in": "r²SCAN+rVV10", "starting_structure": "a calculated one, made by putting other elements into a structure from the Materials Project or the Crystallography Open Database and relaxing it with the learned potential PET-OMat"}, "ground_state": {"method": "r²SCAN+rVV10", "program": "our DFT code", "energy_above_hull_meV_per_atom": 0, "magnetic_order": "none"}, "notes_on_the_results": {"notes": ["At the conduction-band bottom the band is so light that few k-points lie near it, so the shares within 0.3 eV of it may be off by 10 points.", "The rest of the states lies in shells that aren't named, such as most elements' outer s, or in no orbital, as between the atoms. At the conduction-band bottom it is so large that the named shells are a poor description. Most metals' empty p shells aren't projected on, so their neighbours' counts and shares take in part of that weight."]}, "run_times": {"this_property": ["Our DFT code, r²SCAN+rVV10 single point with density of states, 2 runs (12 atoms, 96 k-points, 504-point k-mesh for the density of states): 81 s to 2.1 min each on 16 vCPUs (Intel Xeon).", "Of these, the runs added for the analysis of the shells (methods run: r²SCAN+rVV10) used 22 vCPU-minutes.", "Of these, the runs added for the analysis of the band edges (methods run: r²SCAN+rVV10) used 33 vCPU-minutes.", "A calculation may also rest on runs that weren't added for it."]}}